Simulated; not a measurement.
{"formula": "SrCa2CdBr8", "space_group": "P2/m", "property": "Bader charges", "method": {"name": "r²SCAN+rVV10, with Bader's analysis of the density", "program": "our DFT code", "known_error": "In our tests on over 100 crystals, our DFT code's and VASP's mean charges of an element differed by 0.01 e in the median, and by about 0.3 e at most, in perchlorates, where our DFT code's match a calculation with all the electrons."}, "notes": ["Sites are numbered by element in the order of the structure's list, and are given only where an element's atoms differ by 0.05 e or more.", "A Bader charge is not an oxidation state: in a salt it's usually smaller, and in an alloy it also counts how the atoms share the space.", "Our own script averages the atoms' charges, and gives any maximum of the density on a bond between two like atoms of a non-metal or metalloid to those atoms.", "The remaining notes are on the crystal's structure and ground state.", "The gap of a halide in r²SCAN+rVV10 is typically 25 to 35% too narrow, by our tests."], "values": {"mean_charges_e": {"Sr": 1.6, "Ca": 1.57, "Cd": 1.13, "Br": -0.73}, "charges_of_unlike_sites_e": {"Br1": -0.79, "Br2": -0.72, "Br3": -0.71}, "mean_basin_volumes_Å3": {"Sr": 19.4, "Ca": 13.9, "Cd": 17.2, "Br": 40.1}}, "structure": {"cell": {"a": 6.523, "b": 8.634, "c": 6.89, "beta": 90.25}, "sites": [["Sr", "1a", 0, 0, 0], ["Ca", "2l", 0.5, 0.2584, 0.5], ["Cd", "1b", 0, 0.5, 0], ["Br", "2m", 0.2629, 0, 0.6424], ["Br", "2n", 0.2474, 0.5, 0.6618], ["Br", "4o", 0.2463, 0.27, 0.1542]], "relaxed_in": "r²SCAN+rVV10", "starting_structure": "a calculated one from the Alexandria database"}, "ground_state": {"method": "r²SCAN+rVV10", "program": "our DFT code", "energy_above_hull_meV_per_atom": 38, "magnetic_order": "none"}, "run_times": {"this_property": ["Our DFT code, r²SCAN+rVV10 single point with Bader charges (12 atoms, 96 k-points): 10 s on 16 vCPUs (Intel Xeon)."]}}